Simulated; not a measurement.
{"formula": "Ca3Pd3Zn2", "space_group": "Cmcm", "property": "Bader charges", "method": {"name": "r²SCAN, with Bader's analysis of the density", "program": "our DFT code", "known_error": "In our tests on over 100 crystals, our DFT code's and VASP's mean charges of an element differed by 0.01 e in the median, and by about 0.3 e at most, in perchlorates, where our DFT code's match a calculation with all the electrons."}, "notes": ["Sites are numbered by element in the order of the structure's list, and are given only where an element's atoms differ by 0.05 e or more.", "A Bader charge is not an oxidation state: in a salt it's usually smaller, and in an alloy it also counts how the atoms share the space.", "Our own script averages the atoms' charges, and gives any maximum of the density on a bond between two like atoms of a non-metal or metalloid to those atoms.", "Electrons between the atoms, as in an electride, count as an atom's unless the density has a maximum there."], "structure": {"cell": {"a": 4.309, "b": 10.916, "c": 14.331}, "sites": [["Ca", "4c", 0, 0.138, 0.25], ["Ca", "8f", 0, 0.4203, 0.1086], ["Pd", "4c", 0, 0.8345, 0.25], ["Pd", "8f", 0, 0.1144, 0.04], ["Zn", "8f", 0, 0.2818, 0.5915]], "relaxed_in": "r²SCAN", "starting_structure": "a calculated one from the Alexandria database"}, "values": {"mean_charges_e": {"Ca": 1.36, "Pd": -1.29, "Zn": -0.11}, "charges_of_unlike_sites_e": {"Pd1": -1.62, "Pd2": -1.12}, "mean_basin_volumes_Å3": {"Ca": 14.6, "Pd": 29.1, "Zn": 18.7}}, "ground_state": {"method": "r²SCAN", "program": "our DFT code", "energy_above_hull_meV_per_atom": 36, "magnetic_order": "none"}, "run_times": {"this_property": ["Our DFT code, r²SCAN single point with Bader charges (16 atoms, 288 k-points): 33 s on 16 vCPUs (Intel Xeon)."]}}